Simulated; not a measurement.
{"formula": "NiF2", "space_group": "P4_2/mnm", "property": "relaxed structure and ground state", "method": {"name": "HSEsol", "program": "dft", "in_general": "The crystal is relaxed with density functional theory in a plane-wave PAW code, using HSEsol, a hybrid of PBEsol with a quarter of exact exchange at short range, with spin. DFT starts from a learned potential's guess (PET-MAD or PET-OMat) where that lies near the starting structure, and from the starting structure too where the guess goes far. A few collinear magnetic orders are tried wherever a moment survives, and the relaxation keeps the starting symmetry unless such an order lowers it. All this is at 0 K, for perfectly ordered crystals, without zero-point energy, spin–orbit coupling, a Hubbard U or long-range dispersion forces. Here r²SCAN relaxes each crystal first and searches its magnetic orders. HSEsol then relaxes it again on a coarser k-mesh, and its energy is corrected to the usual mesh by the change that r²SCAN shows between the two. In HSE06, where we tested it, that leaves an error of about 2 meV per atom in an insulator, and up to 20 in a metal. Where both functionals give a crystal no moments and a gap of over 0.15 eV, and r²SCAN shows that the coarser mesh displaces its structure, that is corrected in the same way.", "caveats": ["Elemental Ni's magnetic order and energy are in doubt, since its d orbitals have several states. In our tests in HSE06, a ferromagnet of lower symmetry lay 0.05 eV per atom below the cubic one that was compared.", "HSEsol keeps HSE06's screening length, which HSE06's authors chose partly by its agreement with 13 solids' measured band gaps, and this crystal may have been among them."]}, "notes": ["Elemental Ni's magnetic order and energy are in doubt, since its d orbitals have several states. In our tests in HSE06, a ferromagnet of lower symmetry lay 0.05 eV per atom below the cubic one that was compared."], "structure": {"cell": {"a": 4.615, "c": 3.043}, "sites": [["Ni", "2a", 0, 0, 0], ["F", "4f", 0.3034, 0.3034, 0]], "relaxed_in": "HSEsol", "starting_structure": "a measured one from the Crystallography Open Database", "before_relaxation": {"space_group": "P4_2/mnm", "cell": {"a": 4.65, "c": 3.084}, "sites": [["Ni", "2a", 0, 0, 0], ["F", "4f", 0.3036, 0.3036, 0]]}}, "values": {"volume_Å3_per_atom": 10.8, "density_g_per_cm3": 4.95, "formation_energy_eV_per_atom": -2.436, "band_gap_eV": 5.73, "least_direct_gap_eV": 5.73, "magnetic_order": "antiferromagnetic", "net_spin_moment_μB_per_formula_unit": 0.0, "largest_atomic_spin_moment_μB": 1.75}, "measured": ["Measured at an unlisted temperature: a = 4.650 Å and c = 3.084 Å (Costa et al., Acta Crystallographica B, 1993; COD 2100985). The relaxed volume is 2.8% smaller. In the measured cell, the relaxed fractional coordinates put every atom within 0.01 Å of its measured place."], "notes_on_the_results": {"notes": ["Relaxed NiF₂: space group P4_2/mnm, 6 atoms in the primitive cell, 10.80 Å³ per atom, 4.95 g/cm³", "Neighbours: Ni has 6 F (2 at 1.98 and 4 at 1.99 Å) [NiF₆ octahedron, angles 80 to 100°]. F has 3 Ni (1 at 1.98 and 2 at 1.99 Å). The shortest Ni–Ni distance is 3.04 Å.", "Formation energy: −2.436 eV per atom, from ferromagnetic fcc Ni (space group Fm-3m) and F₂ molecules.", "Magnetism: antiferromagnetic, with no net moment. Spins are parallel out to 3.04 Å, and opposed in all of the Ni–Ni pairs at 3.60 Å and in none at 4.62 Å. The spins form alternating (100) layers, 2.3 Å apart. The moments within atomic spheres, whose radii are about 0.4 of each atom's shortest bond and so grow with it, are Ni ±1.75, F ±0.03 μB. r²SCAN searched the magnetic orders from ten collinear starts, and its best with opposed spins was then relaxed in HSEsol, as were parallel spins. In HSEsol it lies 22 meV per Ni below them. In r²SCAN itself, the best order with opposed spins lies 32 meV per Ni below parallel spins.", "r²SCAN had relaxed the crystal to 11.03 Å³ per atom.", "Band gap (HSEsol): 5.73 eV, direct, at M. On this structure r²SCAN's gap is 3.05 eV, from Γ to M, and its least direct gap is 3.11 eV."]}, "run_times": {"this_calculation": ["r²SCAN single point, 20 runs: from 3 s (6 atoms, 90 k-points, light settings) to 21 s (6 atoms, 588 k-points, spin-polarised) on 4 vCPUs, summing to 3.0 min.", "r²SCAN relaxation (6 atoms, 128 k-points, spin-polarised, 5 steps): 13 s on 4 vCPUs (AMD EPYC).", "r²SCAN relaxation (6 atoms, 512 k-points, spin-polarised, 4 steps): 17 s on 16 vCPUs (AMD EPYC).", "HSEsol single point, 4 runs (6 atoms, 54 k-points, spin-polarised): 9 to 63 s each on 16 vCPUs, summing to 97 s.", "PBEsol+U single point, 2 runs (6 atoms, 54 k-points, spin-polarised): 2 to 3 s each on 4 vCPUs.", "HSEsol relaxation, 2 runs (6 atoms, 54 k-points, spin-polarised, 4 steps): 26 to 72 s each on 16 vCPUs.", "r²SCAN single point with band energies, 2 runs (6 atoms, 588 k-points, spin-polarised): 25 s (bands at 168 k-points) and 28 s (bands at 24 k-points) on 4 vCPUs (Intel Xeon).", "HSEsol single point with band energies (6 atoms, 108 k-points, bands at 3 k-points, spin-polarised): 32 s on 16 vCPUs (Intel Xeon).", "Together these used 82 vCPU-minutes."]}}